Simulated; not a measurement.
{"formula": "BaSrHfSnO6", "space_group": "F-43m", "property": "refractive index and optical absorption", "method": {"name": "r²SCAN by independent particles, moved to HSE06's gap, without excitons, local fields, phonons or spin–orbit coupling", "program": "dft", "known_error": "In our tests on 54 crystals with direct gaps over 1.2 eV, it missed the refractive index measured below the gap by 3% on average, while Abbe numbers were about a quarter too high, and absorption near the edge was often only half the measured."}, "notes": ["The remaining notes are on the crystal's structure and ground state.", "The gap in r²SCAN is typically 20 to 30% too narrow, by our tests."], "structure": {"cell": {"a": 8.242}, "sites": [["Ba", "4a", 0, 0, 0], ["Sr", "4b", 0.5, 0.5, 0.5], ["Hf", "4c", 0.25, 0.25, 0.25], ["Sn", "4d", 0.75, 0.75, 0.75], ["O", "24g", -0.0008, 0.25, 0.25]], "relaxed_in": "r²SCAN", "starting_structure": "a calculated one from the Materials Project"}, "values": {"refractive_index_at_long_wavelengths": 1.95, "electronic_permittivity": 3.81, "refractive_index_at_589_nm": 1.98, "abbe_number": 45, "onset_of_direct_absorption_at_1_per_μm_eV": 6.31, "onset_above_band_gap_eV": 0.49, "onset_of_direct_absorption_at_10_per_μm_eV": 6.82, "direct_absorption_at_589_nm_per_μm": 0, "efficiency_of_an_ideal_solar_cell_0.5_μm_thick_by_direct_absorption_percent": 0.0}, "ground_state": {"method": "r²SCAN", "program": "dft", "energy_above_hull_meV_per_atom": 19, "magnetic_order": "none"}, "notes_on_the_results": {"notes": ["Every transition is moved up by 0.94 eV, which makes the least direct gap 5.81 eV, as in HSE06. That is also its band gap.", "The transition across r²SCAN's least direct gap, at Γ, is forbidden or nearly so: its Kane energy 2|p|²/m is under 0.01 eV. The first transition at that point whose mean Kane energy is 1 eV or more lies 0.49 eV higher.", "Direct absorption that is under 1 per μm, but can still matter in a thick piece, begins at the least direct gap of 5.81 eV.", "Up to 13 eV, the mean ε₂, smoothed, has peaks of 8.0 at 7.8 eV, 4.3 at 10.7 eV and 3.9 at 12.0 eV.", "The onsets share the error of HSE06's gap. In our tests on crystals other than halides to which it gave 4 to 6 eV, HSE06 missed 14 measured band gaps by 0.4 eV on average, nearly always too narrow, and 28 edges of absorption by as much, either way."]}, "run_times": {"this_property": ["HSE06 single point with band energies (10 atoms, 4×4×4 k-mesh, bands at 1 k-point): 17 s on 16 vCPUs (AMD EPYC).", "r²SCAN single point with independent-particle optics, 2 runs (10 atoms, 5×5×5 k-mesh): 11 s (1 k-point for the optics, 35 empty bands) and 73 s (46 empty bands) on 4 vCPUs (AMD EPYC).", "Together these used 10 vCPU-minutes."]}}